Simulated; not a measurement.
{"formula": "Li14P2O3N6", "space_group": "P-3", "property": "electric field gradients and quadrupole couplings", "method": {"name": "r²SCAN", "program": "dft", "known_error": "In our tests on 74 crystals, 83 quadrupole couplings of various elements lay typically 10% from the measured ones, and within 25% four times in five, though small ones can be far off."}, "notes": ["The gradients are for atoms at rest. Vzz is the tensor's principal value of largest size. A coupling is the size of eQVzz/h, for the isotope's tabulated quadrupole moment Q (Stone, IAEA, INDC(NDS)-0833, 2021). A site's number counts its element's sites in the structure's order.", "The remaining notes are on the crystal's structure and ground state.", "The gap in r²SCAN is typically 20 to 30% too narrow, by our tests."], "caution": "Some of these results are doubtful; see the notes after them.", "structure": {"cell": {"a": 5.633, "c": 7.966}, "sites": [["Li", "2c", 0, 0, 0.2503], ["Li", "6g", 0.0452, 0.3526, 0.0893], ["Li", "6g", 0.0809, 0.7035, 0.4087], ["P", "2d", "1/3", "2/3", 0.7274], ["O", "1a", 0, 0, 0], ["O", "2d", "1/3", "2/3", 0.9472], ["N", "6g", 0.0698, 0.694, 0.6748]], "relaxed_in": "r²SCAN", "starting_structure": "a calculated one from the Materials Project"}, "values": {"sites": {"Li1": {"Vzz_1e21_V_per_m2": 0.06, "asymmetry": 0.0, "isotope": "7Li", "quadrupole_coupling_size_MHz": 0.058, "highest_NQR_line_MHz": 0.029}, "Li2": {"Vzz_1e21_V_per_m2": 0.26, "asymmetry": 0.82, "isotope": "7Li", "quadrupole_coupling_size_MHz": 0.251, "highest_NQR_line_MHz": 0.139}, "Li3": {"Vzz_1e21_V_per_m2": 0.13, "asymmetry": 0.73, "isotope": "7Li", "quadrupole_coupling_size_MHz": 0.126, "highest_NQR_line_MHz": 0.068}, "P": {"Vzz_1e21_V_per_m2": 8.93, "asymmetry": 0.0}, "O1": {"Vzz_1e21_V_per_m2": -1.29, "asymmetry": 0.0, "isotope": "17O", "quadrupole_coupling_size_MHz": 0.797, "highest_NQR_line_MHz": 0.239}, "O2": {"Vzz_1e21_V_per_m2": 7.49, "asymmetry": 0.0, "isotope": "17O", "quadrupole_coupling_size_MHz": 4.63, "highest_NQR_line_MHz": 1.39}, "N": {"Vzz_1e21_V_per_m2": 3.16, "asymmetry": 0.25, "Vzz_axis": "towards a neighbouring P", "isotope": "14N", "quadrupole_coupling_size_MHz": 1.56, "highest_NQR_line_MHz": 1.27}}}, "ground_state": {"method": "r²SCAN", "program": "dft", "energy_above_hull_meV_per_atom": 0, "magnetic_order": "none"}, "notes_on_the_results": {"notes": ["By Löwdin's projections, N's p orbital along the axis of Vzz holds 1.44 electrons, and the two across it 1.69 each on average. These counts move charge from anions to cations, so they compare only between sites with like neighbours, and to about 0.03 electron. In our tests such counts followed large changes of a gradient, but not always those of about 10%.", "Where the asymmetry is near 1, Vzz's sign and axis say little."]}, "run_times": {"this_property": ["r²SCAN single point with electric field gradients (25 atoms, 192 k-points): 5 s on 16 vCPUs (AMD EPYC).", "r²SCAN single point (25 atoms, 192 k-points): 6 s on 16 vCPUs (AMD EPYC).", "Together these used 2.9 vCPU-minutes."]}}